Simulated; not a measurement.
{"formula": "K4Na2AsP", "space_group": "P-6m2", "property": "relaxed structure and formation energy", "method": {"name": "r²SCAN+rVV10", "program": "dft"}, "notes": ["A learned potential took the relaxation's first steps, and DFT finished it. No distortion of lower symmetry was looked for, except any that an order of spins or orbitals brings, so the crystal may be unstable against one.", "The hull is built from a list of measured and predicted phases of these elements, in the same method. Most of those were relaxed by a learned potential and then loosely by DFT, which in a few left the potential's cell as it was.", "A label such as K1 counts that element's sites, in the structure's order.", "Our list of phases has no other structure of this formula, so none was compared."], "caution": "Some of these results are doubtful; see the notes after them.", "structure": {"cell": {"a": 5.241, "c": 10.325}, "sites": [["K", "2g", 0, 0, 0.3378], ["K", "2h", "1/3", "2/3", 0.1674], ["Na", "1e", "2/3", "1/3", 0], ["Na", "1f", "2/3", "1/3", 0.5], ["As", "1a", 0, 0, 0], ["P", "1d", "1/3", "2/3", 0.5]], "relaxed_in": "r²SCAN+rVV10", "before_relaxation": {"source": "a calculated one from the Open Quantum Materials Database", "space_group": "P-6m2", "cell": {"a": 5.289, "c": 10.512}, "sites": [["K", "2g", 0, 0, 0.3374], ["K", "2h", "1/3", "2/3", 0.1672], ["Na", "1e", "2/3", "1/3", 0], ["Na", "1f", "2/3", "1/3", 0.5], ["As", "1a", 0, 0, 0], ["P", "1d", "1/3", "2/3", 0.5]]}}, "values": {"formation_energy_eV_per_atom": -0.467, "energy_above_hull_meV_per_atom": 1, "cohesive_energy_eV_per_atom": 2.04, "band_gap_eV": 0.7, "gap_is_direct": true, "least_direct_gap_eV": 0.7, "density_g_per_cm3": 2.08, "volume_Å3_per_atom": 30.7, "magnetic_order": "none", "dimensions_of_bonding": 3, "is_polar": false, "nearest_neighbours_Å": {"Na–As": 3.03, "Na–P": 3.03, "K–K": 3.35, "K–P": 3.43}, "neighbours": {"K1": "4 K (1 at 3.35 and 3 at 3.50 Å), 3 P at 3.46 Å, 3 Na at 3.46 Å and 1 As at 3.49 Å [KP₃As tetrahedron, angles 99 to 119°]", "K2": "1 P at 3.43 Å, 4 K (1 at 3.46 and 3 at 3.50 Å), 3 Na at 3.48 Å and 3 As at 3.48 Å [KPAs₃ tetrahedron, angles 98 to 120°]", "Na1": "3 As at 3.03 Å [NaAs₃ trigonal plane]", "Na2": "3 P at 3.03 Å and 6 K at 3.46 Å", "As": "3 Na at 3.03 Å and 8 K (6 at 3.48 and 2 at 3.49 Å)", "P": "3 Na at 3.03 Å and 8 K (2 at 3.43 and 6 at 3.46 Å)"}, "lowest_mixture_of_other_formulas": [{"formula": "K2NaAs", "space_group": "P6_3/mmc", "share_of_atoms": 0.5, "formation_energy_eV_per_atom": -0.517, "structure_is_from": "the Materials Project"}, {"formula": "K2NaP", "space_group": "P6_3/mmc", "share_of_atoms": 0.5, "formation_energy_eV_per_atom": -0.418, "structure_is_by_analogy": true}], "energy_above_that_mixture_meV_per_atom": 1}, "notes_on_the_results": {"notes": ["With a gap as narrow as this crystal's, r²SCAN+rVV10 can put the wrong valley lowest, as it does in Ge.", "Through its 3 As, Na1 shares corners with 6 Na (Na–As–Na 120°). Through its 3 P, Na2 shares corners with 6 Na (Na–P–Na 120°). That count leaves out K.", "The formation energy is relative to bcc K, bcc Na, grey As and black P (measured enthalpies usually start from red P or else from white P, which lies higher).", "No moments survive from a start with parallel spins.", "The band gap is direct, at Γ.", "At its size, the gap in r²SCAN+rVV10 is typically 20 to 40% too narrow, by our tests, and can be under half the real one."], "on_the_method": {"known_error": "On compounds with a large volume per atom in our tests, it missed measured formation enthalpies by 0.06 eV per atom and volumes by 1.7% on average. Its competing phases and elements may have used any of our builds. Put on one zero, their energies agreed within 0.13 meV per atom in nine of ten, but about one magnetic run in fifty ended in another state."}}, "run_times": {"relaxation_and_ground_state": ["The learned potential PET-MAD, first guess at the structure, which DFT may not use (8 atoms): 12 s on 4 vCPUs (AMD EPYC).", "r²SCAN+rVV10 single point, 2 runs (8 atoms): 6 s (196 k-points) and 7 s (75 k-points, spin-polarised) on 4 vCPUs (AMD EPYC).", "r²SCAN+rVV10 relaxation (8 atoms, 108 k-points, 5 steps): 8 s on 4 vCPUs (AMD EPYC).", "r²SCAN+rVV10 single point with band energies, 2 runs (8 atoms, 108 k-points): 9 s (bands at 3 k-points) and 12 s (bands at 64 k-points) on 4 vCPUs.", "Together these used 3.6 vCPU-minutes."]}}